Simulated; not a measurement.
{"formula": "ZnGaON", "space_group": "Pca2_1", "property": "surface energy and band edges", "of": {"face": "(1 1 0)", "terminations": ["ZnO, with ZnO at 0.48 Å beneath it as cut", "GaN, with ZnO at 0.35 Å beneath it as cut"]}, "method": {"name": "r²SCAN on a slab, with HSE06 for the band edges that are marked so", "program": "dft", "known_error": "In our tests on ten faces, ionisation energies were on average 0.4 eV off in HSE06 and 0.8 in r²SCAN, and up to 1.1 and 1.7 too low (MgO), and seven faces' affinities 0.3 and 0.4 eV off on average, and up to 0.9 and 1.2; the surface energy is untested."}, "notes": ["The cut breaks 4.5 Ga–N (1.93 Å), 4.5 Zn–O (2.01 Å), 2.3 Ga–O (1.93 Å) and 2.3 Zn–N (1.97 Å) bonds per nm², for the two new faces together.", "The slab's two sides differ, so its energy and stress are their means, and any pair of numbers is in the order of the terminations.", "The slab is bare and stoichiometric. A learned potential (PET-OMat) chose its cut and starting positions, from which r²SCAN relaxed it, with its middle held. A reconstruction may have been missed.", "The remaining notes are on the crystal's structure and ground state.", "The gap of an oxide of Zn, Cd, In or tetravalent Sn in r²SCAN is often half the real one."], "values": {"mean_surface_energy_J_per_m2": 1.53, "ionisation_energy_eV": [5.96, 6.12], "electron_affinity_eV": [4.24, 4.4], "ionisation_energy_hse06_eV": [6.48, 6.64], "electron_affinity_hse06_eV": [3.8, 3.96], "mean_tensile_surface_stress_averaged_over_directions_N_per_m": -1.0, "outer_atoms_move_out_from_slab_middle_A": [{"O": 0.04, "Zn": -0.28}, {"N": 0.06, "Ga": -0.3}]}, "structure": {"cell": {"a": 5.561, "b": 6.41, "c": 5.206}, "sites": [["Zn", "4a", 0.0792, 0.1336, 0], ["Ga", "4a", 0.0876, 0.6168, 0.0008], ["O", "4a", 0.0735, 0.1325, 0.3904], ["N", "4a", 0.0905, 0.6184, 0.3694]], "relaxed_in": "r²SCAN", "starting_structure": "a calculated one from the Open Quantum Materials Database", "slab": {"atoms": 80, "thickness_A": 21.0, "surface_cell": {"a": 5.21, "b": 8.49, "gamma": 90.0}}}, "ground_state": {"method": "r²SCAN", "program": "dft", "energy_above_hull_meV_per_atom": 10, "magnetic_order": "none"}, "notes_on_the_results": {"notes": ["Another cut of this face gives 1.6 J/m², as the mean of its two sides.", "The remaining notes are on the crystal's structure and ground state.", "The crystal lies 10 meV per atom above another structure of this formula, one from our own calculations in space group P3m1."]}, "run_times": {"this_property": ["The learned potential PET-OMat, first guess at the structure, which DFT may not use (16 atoms): 10 s on 4 vCPUs (AMD EPYC).", "The learned potential PET-OMat, screening and relaxations of candidate slabs, 3 runs (at most 128 atoms): from 44 s (1 face) to 8.4 min (13 faces) on 16 vCPUs (AMD EPYC), summing to 11 min.", "r²SCAN relaxation in a fixed cell, 8 runs (cell with vacuum): from 15 s (32 atoms, 12 k-points, 3 steps) to 52 s (80 atoms, 8 k-points, 4 steps) on 16 vCPUs (AMD EPYC), summing to 4.4 min.", "r²SCAN single point, 8 runs: from 15 s (16 atoms, 72 k-points) to 67 s (48 atoms, 16 k-points, cell with vacuum) on 4 vCPUs (AMD EPYC), summing to 4.8 min.", "r²SCAN single point, 9 runs (cell with vacuum): from 13 s (48 atoms, 6 k-points) to 54 s (80 atoms, 12 k-points) on 16 vCPUs (AMD EPYC), summing to 5.2 min.", "r²SCAN single point with band energies, 4 runs (cell with vacuum): from 47 s (48 atoms, 16 k-points, bands at 28 k-points) to 2.1 min (80 atoms, 12 k-points, bands at 29 k-points) on 16 vCPUs (AMD EPYC), summing to 5.8 min.", "r²SCAN single point with band energies (16 atoms, 54 k-points, bands at 1 k-point): 13 s on 4 vCPUs (AMD EPYC).", "HSE06 single point (16 atoms, 54 k-points): 21 s on 16 vCPUs (AMD EPYC).", "HSE06 single point, 4 runs (cell with vacuum): from 2.8 min (32 atoms, 9 k-points) to 14 min (48 atoms, 6 k-points) on 16 vCPUs (AMD EPYC), summing to 34 min.", "Together these used 16 vCPU-hours.", "These runs were for 4 cuts of its faces together."]}}